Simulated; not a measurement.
{"material": "amorphous SiO₂/largely crystalline HfO₂ with an oxide layer of 50% Ba and 50% Mg, at 10.9×10¹⁴ cations/cm²", "family": "thinner and thicker dipole layers between amorphous silica and largely crystalline hafnia", "design": {"dopant": "Ba", "codopant": "Mg", "share": 50, "cations": 12}, "added_cations_1e14_per_cm2": {"Ba": 5.44, "Mg": 5.44}, "method": "Learned potentials made this structure. NEP89 quenched the two films, and PET-MAD relaxed them, and then, with every mass set to 25 u, melted the middle of the stack at 5000 K, held it at 3200 K for 4.5 ps, cooled it to 1400 K in 9 ps and then to 100 K, and relaxed it. r²SCAN at 500 eV (PAW, Γ point, dipole correction) then relaxed it for up to 12 steps, towards 0.12 eV/Å. Atoms tagged 0 stayed where the potentials put them, and those tagged 2 moved as one body. The undoped stacks' and crystalline oxides' values were calculated beforehand in the DFT code, with the same PAW files. A threshold shift is the vacuum step of a blank, which is the same stack with a layer of HfO₂, less this stack's. The blank's layer has as many cations as this one. What HSE06 adds to the blank is taken from a blank with eight. No cell was tested for whether bonds still join the silica to the hafnia.", "check_against_measurements": "At this dose the method failed its check. With La, Al and Y, mean shifts from the blank were 0.37 V off, where predicting no shift gives 0.29, though the three came out in the measured order. From the stack with no layer, which wasn't the check's zero, they were 0.20 V off. The measured values were interpolated or scaled from other doses, and the other elements and quantities are unchecked at this one. No measured shift was compared for Ba. Measured with Mg alone, in other stacks: −0.2 V (Ritzenthaler et al., ICICDT 2015) and −0.5 V (Sato et al., VLSI Symposium 2008), both at unknown doses.", "limits": "There is no silicon channel, gate metal or fixed charge, and the layer was put at the interface by hand. The potentials have no explicit long-range electrostatics. PET-MAD's energies favour large dipoles more than r²SCAN's do, so it probably exaggerates differences between layers. The slab's free faces can set its gap. The melt's height is fixed by an assumed volume for each oxide, which the added thickness mostly repeats.", "note": "This is one small glass. Its step scatters from glass to glass by 0.6 to 1.2 V, depending on the layer, so only the mean of many is a prediction. A state's shares are as the DFT code divides it among the atoms, and another division would give other shares.", "zero_of_the_shifts": "The blank only adds HfO₂ to HfO₂, which should shift nothing, yet its vacuum step lies 0.41 ± 0.05 V from that of the stack with no layer, for an unknown cause. So the zero of these shifts is unsure by about that much, and those from the blank were mostly more negative than the measured ones.", "threshold_shift_of_all_cells_V": {"mean": -1.386, "standard_error": 0.094, "cells": 127, "mean_from_the_stack_with_no_layer": -0.976}, "r2SCAN": {"vacuum_step_hafnia_less_silica_eV": 0.831, "slab_gap_eV": 3.423, "highest_filled_state_shares": {"O": 0.95, "Si": 0.0, "Hf": 0.05, "Mg": 0.0, "Ba": 0.0}, "lowest_empty_state_shares": {"O": 0.66, "Si": 0.29, "Hf": 0.0, "Mg": 0.01, "Ba": 0.04}, "threshold_shift_V": -2.395, "largest_force_left_eV_per_angstrom": 0.101, "dopants": {"Ba": {"effective_coordination_number": 5.36, "oxygen_bond_angstrom": 2.742, "share_of_its_oxygens_on_Si": 0.77, "share_of_its_oxygens_on_Hf": 0.37}, "Mg": {"effective_coordination_number": 4.67, "oxygen_bond_angstrom": 2.057, "share_of_its_oxygens_on_Si": 0.39, "share_of_its_oxygens_on_Hf": 0.64}}, "Si_O_Si_bridges": 38, "oxygens_on_one_Si": 20, "O_O_bonds": 0}, "structure_from_the_learned_potentials": {"cell_angstrom": [10.5, 10.5, 30.0], "elements": "O O O O O O Si O O O O O Si Si O O Si O O Si O O Si Si O O O Si O Si Si O O O O O Si O O O Si O O Si Si Si O Si Si Si Si Si O O Si Si O O O O O Si O O Si O O O O O O O Hf O Hf Hf O Hf Hf Hf O Hf O O O O O O O Hf Hf O Hf Hf O O O O Hf O O O Hf O O O O Hf O O O O O Hf O O O Hf Hf Hf O Hf O O O Hf Hf O O O O O O O O O O Hf Hf O O O Hf O O Mg Ba Ba Ba Ba O O Mg Ba Mg O O O O O O O Mg O Mg Ba O Mg", "tags": "110111010000111101000011111101010110011010100010111110011111100110000001211121212222122121212111212211212112111221112111122221221122122221211122111111111111111111111111", "positions_angstrom": [[8.109, 2.69, 13.311], [5.462, 3.493, 13.182], [5.738, 10.232, 6.252], [3.912, 9.58, 12.942], [0.468, 9.089, 14.057], [3.691, 0.328, 10.717], [6.43, 6.566, 7.48], [10.294, 8.77, 11.469], [1.25, 0.537, 7.365], [0.655, 1.933, 5.245], [3.642, 8.702, 6.69], [6.142, 5.999, 9.002], [7.081, 6.896, 14.738], [4.956, 6.57, 10.056], [10.05, 1.381, 9.066], [6.576, 7.65, 18.885], [0.728, 7.141, 7.881], [2.292, 2.014, 9.351], [9.621, 7.134, 5.335], [8.644, 1.46, 8.219], [10.139, 5.967, 7.639], [3.02, 0.403, 5.572], [2.868, 9.888, 11.798], [9.625, 3.257, 13.327], [1.468, 0.171, 12.217], [6.764, 4.133, 10.887], [9.168, 0.164, 12.882], [8.597, 4.457, 15.739], [0.461, 9.756, 5.139], [7.227, 8.238, 17.469], [0.999, 1.764, 8.402], [4.148, 5.452, 10.912], [2.16, 6.698, 7.229], [0.752, 6.474, 12.087], [4.96, 2.404, 9.594], [4.944, 6.432, 6.766], [1.363, 0.512, 5.749], [7.647, 2.427, 9.104], [1.467, 4.185, 15.48], [7.773, 0.113, 7.993], [3.792, 1.28, 9.438], [8.379, 9.39, 5.823], [1.36, 1.573, 16.52], [7.14, 9.61, 6.88], [4.124, 10.233, 6.63], [3.674, 7.267, 7.401], [7.32, 9.863, 17.565], [10.28, 2.947, 6.23], [0.043, 9.9, 12.708], [0.7, 5.315, 16.348], [0.974, 7.709, 11.066], [6.47, 2.699, 10.235], [8.299, 7.554, 13.916], [0.056, 8.493, 7.286], [9.87, 8.713, 5.833], [6.547, 2.288, 12.996], [9.455, 4.567, 14.327], [2.387, 8.492, 11.075], [5.785, 6.584, 13.86], [9.74, 4.799, 16.888], [0.138, 2.304, 14.252], [9.252, 5.818, 6.282], [8.962, 2.128, 6.768], [5.92, 7.291, 11.109], [1.478, 2.547, 15.227], [9.746, 4.379, 5.639], [3.961, 7.389, 8.996], [6.796, 8.162, 7.543], [7.65, 5.815, 6.688], [4.055, 0.388, 8.123], [0.745, 3.134, 7.545], [0.74, 7.188, 9.509], [5.201, 6.733, 23.33], [7.358, 2.073, 18.8], [5.265, 0.055, 18.303], [6.19, 3.276, 17.415], [5.2, 2.849, 24.804], [6.9, 8.565, 20.74], [3.45, 4.145, 24.434], [1.289, 0.419, 18.293], [1.701, 2.849, 24.806], [6.952, 9.396, 24.431], [10.451, 0.366, 23.045], [6.951, 2.895, 22.849], [3.674, 6.068, 19.356], [5.203, 8.101, 24.801], [5.2, 0.041, 24.856], [5.293, 1.47, 16.871], [3.449, 2.894, 22.849], [1.508, 5.69, 19.604], [3.451, 9.395, 24.431], [6.656, 10.392, 19.928], [6.948, 4.145, 24.434], [8.621, 0.459, 19.294], [4.548, 9.173, 20.319], [10.15, 4.714, 19.772], [3.451, 0.367, 23.042], [4.998, 1.491, 21.224], [8.699, 6.731, 23.332], [10.454, 8.146, 22.845], [10.431, 1.527, 19.229], [8.839, 9.391, 20.502], [10.451, 9.393, 24.433], [1.51, 9.632, 20.077], [3.452, 5.618, 23.044], [6.815, 5.167, 18.185], [1.996, 1.599, 21.29], [1.7, 6.731, 23.329], [3.31, 0.888, 19.025], [4.918, 4.08, 16.176], [8.571, 1.736, 21.133], [8.701, 8.1, 24.802], [8.7, 0.042, 24.861], [6.82, 2.7, 20.71], [7.48, 4.536, 20.438], [1.73, 6.919, 21.18], [10.452, 2.893, 22.852], [0.132, 8.103, 17.343], [8.642, 5.87, 19.308], [3.641, 2.998, 20.728], [1.764, 9.18, 17.241], [5.202, 1.482, 23.331], [3.452, 8.144, 22.847], [1.7, 5.291, 24.857], [5.2, 5.291, 24.858], [5.567, 5.407, 19.859], [1.701, 1.481, 23.333], [8.702, 2.85, 24.806], [5.037, 3.39, 19.161], [5.48, 6.929, 21.229], [8.697, 5.291, 24.86], [6.949, 5.617, 23.044], [1.959, 3.901, 20.265], [6.954, 8.146, 22.846], [1.7, 8.1, 24.8], [6.953, 0.369, 23.043], [1.702, 0.04, 24.859], [3.136, 10.435, 20.82], [10.45, 4.145, 24.435], [8.648, 7.444, 17.49], [5.068, 4.229, 21.404], [8.455, 6.951, 20.974], [8.703, 1.482, 23.334], [10.448, 5.617, 23.046], [7.902, 3.08, 16.16], [4.735, 2.607, 14.927], [4.226, 6.456, 16.654], [6.53, 9.348, 12.362], [8.874, 5.375, 10.404], [3.165, 10.107, 15.25], [10.215, 3.693, 11.923], [6.56, 1.613, 11.472], [5.646, 5.327, 12.322], [8.503, 0.586, 15.337], [10.257, 7.261, 13.813], [4.578, 9.151, 17.268], [1.674, 5.747, 17.549], [7.492, 5.574, 15.572], [6.57, 7.881, 16.0], [9.924, 9.972, 17.804], [0.072, 7.224, 19.114], [0.436, 6.768, 15.639], [0.136, 2.887, 20.695], [2.843, 2.27, 14.424], [3.624, 7.492, 20.798], [2.329, 4.027, 12.013], [6.1, 1.177, 14.075], [0.034, 8.367, 20.829]]}, "structure_after_r2SCAN": {"cell_angstrom": [10.5, 10.5, 30.0], "elements": "O O O O O O Si O O O O O Si Si O O Si O O Si O O Si Si O O O Si O Si Si O O O O O Si O O O Si O O Si Si Si O Si Si Si Si Si O O Si Si O O O O O Si O O Si O O O O O O O Hf O Hf Hf O Hf Hf Hf O Hf O O O O O O O Hf Hf O Hf Hf O O O O Hf O O O Hf O O O O Hf O O O O O Hf O O O Hf Hf Hf O Hf O O O Hf Hf O O O O O O O O O O Hf Hf O O O Hf O O Mg Ba Ba Ba Ba O O Mg Ba Mg O O O O O O O Mg O Mg Ba O Mg", "tags": "110111010000111101000011111101010110011010100010111110011111100110000001211121212222122121212111212211212112111221112111122221221122122221211122111111111111111111111111", "positions_angstrom": [[8.222, 2.753, 13.164], [5.57, 3.503, 13.121], [5.738, 10.232, 6.252], [3.955, 9.605, 12.932], [0.404, 9.172, 13.954], [3.748, 0.36, 10.713], [6.43, 6.566, 7.48], [10.349, 8.889, 11.33], [1.25, 0.537, 7.365], [0.655, 1.933, 5.245], [3.642, 8.702, 6.69], [6.142, 5.999, 9.002], [7.157, 6.958, 14.596], [4.962, 6.575, 10.051], [10.052, 1.37, 9.058], [6.795, 7.786, 18.731], [0.728, 7.141, 7.881], [2.305, 2.011, 9.335], [9.621, 7.134, 5.335], [8.644, 1.46, 8.219], [10.139, 5.967, 7.639], [3.02, 0.403, 5.572], [2.913, 9.912, 11.788], [9.754, 3.268, 13.21], [1.527, 0.232, 12.152], [6.806, 4.179, 10.827], [9.217, 0.303, 12.723], [8.73, 4.538, 15.584], [0.461, 9.756, 5.139], [7.384, 8.381, 17.298], [0.999, 1.764, 8.402], [4.181, 5.435, 10.893], [2.16, 6.698, 7.229], [0.7, 6.553, 12.026], [4.961, 2.449, 9.569], [4.944, 6.432, 6.766], [1.363, 0.512, 5.749], [7.635, 2.446, 9.037], [1.616, 4.241, 15.381], [7.773, 0.113, 7.993], [3.819, 1.299, 9.427], [8.379, 9.39, 5.823], [1.549, 1.633, 16.405], [7.14, 9.61, 6.88], [4.124, 10.233, 6.63], [3.674, 7.267, 7.401], [7.502, 10.005, 17.412], [10.28, 2.947, 6.23], [0.067, 9.992, 12.597], [0.83, 5.402, 16.189], [1.004, 7.778, 11.025], [6.493, 2.752, 10.185], [8.307, 7.536, 13.619], [0.056, 8.493, 7.286], [9.87, 8.713, 5.833], [6.664, 2.311, 12.922], [9.565, 4.616, 14.156], [2.439, 8.516, 11.067], [5.798, 6.59, 13.838], [9.88, 4.852, 16.724], [0.267, 2.355, 14.168], [9.252, 5.818, 6.282], [8.962, 2.128, 6.768], [5.903, 7.338, 11.087], [1.623, 2.607, 15.125], [9.746, 4.379, 5.639], [3.961, 7.389, 8.996], [6.796, 8.162, 7.543], [7.65, 5.815, 6.688], [4.055, 0.388, 8.123], [0.745, 3.134, 7.545], [0.778, 7.212, 9.486], [5.334, 6.874, 23.173], [7.421, 2.142, 18.626], [5.47, 0.236, 18.206], [6.298, 3.421, 17.282], [5.333, 2.99, 24.647], [7.045, 8.678, 20.601], [3.583, 4.286, 24.277], [1.454, 0.476, 18.191], [1.834, 2.99, 24.649], [7.085, 9.537, 24.274], [10.584, 0.507, 22.888], [7.083, 3.036, 22.692], [3.789, 6.213, 19.184], [5.336, 8.242, 24.644], [5.333, 0.182, 24.699], [5.377, 1.601, 16.694], [3.582, 3.035, 22.692], [1.642, 5.825, 19.46], [3.584, 9.536, 24.274], [6.838, 10.521, 19.81], [7.081, 4.286, 24.277], [8.789, 0.564, 19.155], [4.753, 9.313, 20.217], [10.28, 4.843, 19.607], [3.584, 0.508, 22.885], [5.125, 1.612, 21.055], [8.832, 6.872, 23.175], [10.587, 8.287, 22.688], [10.593, 1.633, 19.068], [9.004, 9.511, 20.357], [10.584, 9.534, 24.276], [1.709, 9.74, 19.95], [3.585, 5.759, 22.888], [6.904, 5.305, 18.017], [2.14, 1.721, 21.123], [1.833, 6.872, 23.172], [3.488, 0.994, 18.886], [5.03, 4.213, 16.036], [8.721, 1.88, 20.958], [8.834, 8.241, 24.646], [8.833, 0.183, 24.704], [6.955, 2.817, 20.56], [7.61, 4.642, 20.247], [1.868, 7.048, 21.026], [10.584, 3.034, 22.695], [0.306, 8.168, 17.191], [8.768, 5.995, 19.177], [3.758, 3.131, 20.571], [1.947, 9.244, 17.093], [5.335, 1.623, 23.174], [3.585, 8.285, 22.69], [1.833, 5.432, 24.7], [5.333, 5.432, 24.701], [5.674, 5.529, 19.708], [1.834, 1.622, 23.176], [8.835, 2.991, 24.649], [5.123, 3.535, 18.988], [5.602, 7.048, 21.063], [8.83, 5.432, 24.703], [7.082, 5.758, 22.887], [2.083, 4.042, 20.118], [7.087, 8.287, 22.689], [1.833, 8.24, 24.643], [7.086, 0.51, 22.886], [1.834, 0.182, 24.702], [3.335, 10.573, 20.703], [10.583, 4.286, 24.278], [8.811, 7.596, 17.252], [5.218, 4.337, 21.242], [8.579, 7.064, 20.838], [8.836, 1.624, 23.178], [10.581, 5.758, 22.889], [8.0, 3.176, 15.989], [4.863, 2.68, 14.871], [4.352, 6.602, 16.5], [6.584, 9.422, 12.305], [8.983, 5.482, 10.596], [3.473, 10.256, 15.272], [10.375, 3.662, 11.803], [6.606, 1.649, 11.394], [5.685, 5.35, 12.298], [8.689, 0.666, 15.263], [10.284, 7.325, 13.704], [4.834, 9.27, 17.228], [1.759, 5.924, 17.39], [7.66, 5.691, 15.45], [6.728, 8.03, 15.811], [10.116, 10.042, 17.698], [0.19, 7.35, 18.983], [0.543, 6.821, 15.446], [0.276, 3.002, 20.534], [2.971, 2.341, 14.281], [3.756, 7.645, 20.628], [2.498, 3.773, 11.913], [6.255, 1.185, 13.991], [0.205, 8.508, 20.683]]}, "run_times": ["melt and quench of 2 cells with the learned potential PET-MAD, 64 runs (168 atoms): 2,081 to 5,093 s each on 4 vCPUs (AMD EPYC, Intel Xeon).", "r²SCAN relaxation, 127 runs (168 atoms): 87 to 958 s each on 16 vCPUs (AMD EPYC, Intel Xeon).", "HSE06 single point, 4 runs (168 atoms): 447 to 773 s each on 16 vCPUs (AMD EPYC, Intel Xeon)."]}